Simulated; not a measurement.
{"formula": "C16H14CuN8", "space_group": "P2_1/c", "property": "Bader charges", "method": {"name": "r²SCAN+rVV10, with Bader's analysis of the density", "program": "our DFT code", "known_error": "In our tests on over 100 crystals, our DFT code's and VASP's mean charges of an element differed by 0.01 e in the median, and by about 0.3 e at most, in perchlorates, where our DFT code's match a calculation with all the electrons."}, "notes": ["Sites are numbered by element in the order of the structure's list, and are given only where an element's atoms differ by 0.05 e or more.", "A Bader charge is not an oxidation state: in a salt it's usually smaller, and in an alloy it also counts how the atoms share the space.", "Our own script averages the atoms' charges, and gives any maximum of the density on a bond between two like atoms of a non-metal or metalloid to those atoms.", "The remaining notes are on the crystal's structure and ground state.", "Without a U, the gap in r²SCAN+rVV10 of a compound with moments on an open d shell can be several times too narrow.", "r²SCAN+rVV10 can choose the wrong magnetic order, or give one to a crystal that really has none."], "caution": "The crystal's structure or ground state is in some doubt; see the notes after the results.", "values": {"mean_charges_e": {"Cu": 1.11, "C": 0.38, "N": -1.04, "H": 0.08}, "charges_of_unlike_sites_e": {"C1": 0.51, "C2": -0.03, "C3": -0.01, "C4": -0.02, "C5": 0.51, "C6": 0.0, "C7": 1.05, "C8": 1.02, "N1": -1.31, "N2": -0.83, "N3": -0.74, "N4": -1.26, "H1": 0.08, "H2": 0.06, "H3": 0.15, "H4": 0.02, "H5": 0.04, "H6": 0.12, "H7": 0.09}, "mean_basin_volumes_Å3": {"Cu": 11.5, "C": 9.3, "N": 13.5, "H": 5.9}}, "structure": {"cell": {"a": 5.28, "b": 8.439, "c": 15.805, "beta": 94.48}, "sites": [["Cu", "2a", 0, 0, 0], ["C", "4e", 0.0097, 0.1063, 0.1838], ["C", "4e", 0.0855, 0.6138, 0.2369], ["C", "4e", 0.208, 0.5903, 0.9277], ["C", "4e", 0.2968, 0.5235, 0.2212], ["C", "4e", 0.3084, 0.0692, 0.8641], ["C", "4e", 0.4098, 0.0701, 0.7856], ["C", "4e", 0.4084, 0.1584, 0.9373], ["C", "4e", 0.3943, 0.7001, 0.9713], ["N", "4e", 0.0998, 0.5168, 0.3786], ["N", "4e", 0.2805, 0.1512, 0.0071], ["N", "4e", 0.4072, 0.2425, 0.0667], ["N", "4e", 0.3837, 0.7493, 0.5524], ["H", "4e", -0.0052, 0.6884, 0.1877], ["H", "4e", 0.0137, 0.6309, 0.9328], ["H", "4e", 0.1755, 0.1731, 0.1682], ["H", "4e", 0.2415, 0.5821, 0.8607], ["H", "4e", 0.2233, 0.4717, 0.9554], ["H", "4e", 0.3698, 0.5277, 0.1591], ["H", "4e", 0.4259, 0.6433, 0.7233]], "relaxed_in": "r²SCAN+rVV10", "starting_structure": "a measured one from the Crystallography Open Database"}, "ground_state": {"method": "r²SCAN+rVV10", "program": "our DFT code", "energy_above_hull_meV_per_atom": 197, "magnetic_order": "ferromagnetic", "kind_of_order_is_decided_in_this_method": false}, "notes_on_the_results": {"notes": ["The remaining notes are on the crystal's structure and ground state.", "Its volume ends 7% smaller and its cell's b ends 7% shorter than in the measured structure from which it began. The calculation leaves out thermal and zero-point expansion.", "The magnetic order is undecided, since the lowest states are too close to rank with confidence."]}, "run_times": {"this_property": ["Our DFT code, r²SCAN+rVV10 single point with Bader charges (78 atoms, 60 k-points, spin-polarised): 3.0 min on 16 vCPUs (Intel Xeon)."]}}